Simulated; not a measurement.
{"formula": "Y5Bi2", "space_group": "C2/c", "property": "magnetic ground state among collinear orders", "method": {"name": "r²SCAN+rVV10", "program": "dft", "known_error": "On metals with no moment on V to Ni or in an f shell in our tests, it told rightly whether a magnet has a net moment or is an antiferromagnet in 4 of 7, gave moments to 7 of 18 that have no magnetic order, and made weak magnets' moments several times too large. Its competing phases and elements may have used any of our builds. Put on one zero, their energies agreed within 0.13 meV per atom in nine of ten, but about one magnetic run in fifty ended in another state."}, "notes": ["The moments are spins alone, and a site's is that within a sphere whose radius is about 0.4 of its atom's shortest bond.", "A label such as Y1 counts that element's sites, in the structure's order.", "The values with spin–orbit coupling rest on a further run, with no atom moved and the spins started along c. All the others leave it out.", "The polarisation is averaged over about 0.1 eV.", "r²SCAN+rVV10 can give a metal moments that are too large, or that the real one lacks, and can choose the wrong order."], "caution": "Some of these results are doubtful; see the notes after them.", "values": {"magnetic_order": "ferromagnetic", "kind_of_order_is_decided_in_this_method": true, "net_moment_μB_per_formula_unit": 2.7, "magnetisation_T": 0.15, "site_moments_μB": {"Y1": 0.19, "Y2": 0.21, "Y3": 0.3}, "spin_polarisation_at_fermi_level_percent": 33, "with_spin_orbit": {"sizes_of_spin_moments_μB": {"Y": {"from": 0.19, "to": 0.3}}, "net_spin_moment_μB_per_formula_unit": 2.71}, "without_it_on_the_same_k_points": {"sizes_of_spin_moments_μB": {"Y": {"from": 0.19, "to": 0.3}}, "net_spin_moment_μB_per_formula_unit": 2.69}, "list_of_orders": [{"order": "parallel spins", "energy_meV_per_magnetic_atom": 0}, {"order": "spins opposed in all of the Y3–Y3 pairs at 3.51 Å, none at 3.67 Å and none of the Y2–Y2 pairs at 5.20 Å (0.2 μB on only 2/5 of the Y)", "energy_meV_per_magnetic_atom": 12.5}, {"order": "spins opposed in all of the Y3–Y3 pairs at 3.51 Å, none at 3.67 Å and all of the Y2–Y2 pairs at 5.20 Å (0.2 μB on only 1/5 of the Y)", "energy_meV_per_magnetic_atom": 17.7}]}, "structure": {"cell": {"a": 16.248, "b": 6.476, "c": 8.266, "beta": 96.14}, "sites": [["Y", "4e", 0, 0.1599, 0.25], ["Y", "8f", 0.0981, 0.3748, 0.9337], ["Y", "8f", 0.2255, 0.1038, 0.3106], ["Bi", "8f", 0.1016, 0.1686, 0.5846]], "relaxed_in": "r²SCAN+rVV10", "starting_structure": "a calculated one from the Alexandria database"}, "ground_state": {"method": "r²SCAN+rVV10", "program": "dft", "energy_above_hull_meV_per_atom": 82}, "notes_on_the_results": {"notes": ["By their coarse meshes of k-points, the list's energies can be several meV off.", "This is the lowest state found from 19 collinear starts. The list's distances and energies, per Y, are from rougher runs with fewer k-points, on the structure relaxed from parallel spins. With the two compared states relaxed and with the full k-points, the best other state lies 4.8 meV per Y higher. The list leaves out further states, from +18.9 up.", "The best other state, which lay at +12.5 meV per Y in the rougher runs, has relaxed into a structure that differs from the ground state's by a strain of up to 2.6% and shifts of up to 0.09 Å. A start with parallel spins that is relaxed from there reaches no clearly lower form."]}}